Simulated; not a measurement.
{"formula": "MgCd4S5", "space_group": "R3m", "property": "surface energy and band edges", "of": {"face": "(1 1 -2 3)", "terminations": ["Cd, with S at 0.10 Å, Cd at 0.41 Å, S at 0.52 Å and Mg at 0.82 Å beneath it as cut", "S, with Cd at 0.11 Å, S at 0.41 Å, Cd at 0.52 Å, S at 0.83 Å and Mg at 0.91 Å beneath it as cut"]}, "method": {"name": "r²SCAN+rVV10 on a slab", "program": "dft"}, "notes": ["The cut breaks 7.5 Cd–S (2.53 Å) and 1.7 Mg–S (2.48 Å) bonds per nm², for the two new faces together.", "The slab's two sides differ, so its energy and stress are their means, and any pair of numbers is in the order of the terminations.", "The slab is bare and stoichiometric. A learned potential (PET-OMat) chose its cut.", "The remaining notes are on the crystal's structure and ground state.", "The gap in r²SCAN+rVV10 is typically 20 to 30% too narrow, by our tests."], "caution": "Some of these results are doubtful; see the notes after them.", "values": {"mean_surface_energy_J_per_m2": null, "ionisation_energy_eV": null, "electron_affinity_eV": null}, "structure": {"cell": {"a": 4.108, "c": 50.325}, "sites": [["Mg", "3a", 0, 0, 0], ["Cd", "3a", 0, 0, 0.2], ["Cd", "3a", 0, 0, 0.398], ["Cd", "3a", 0, 0, 0.6008], ["Cd", "3a", 0, 0, 0.7991], ["S", "3a", 0, 0, 0.1497], ["S", "3a", 0, 0, 0.3476], ["S", "3a", 0, 0, 0.5506], ["S", "3a", 0, 0, 0.7488], ["S", "3a", 0, 0, 0.9515]], "relaxed_in": "r²SCAN+rVV10", "starting_structure": "a calculated one from the Alexandria database", "slab": {"atoms": 80, "thickness_A": 16.3, "surface_cell": {"a": 7.12, "b": 16.94, "gamma": 94.0}}}, "ground_state": {"method": "r²SCAN+rVV10", "program": "dft", "energy_above_hull_meV_per_atom": 16, "magnetic_order": "none"}, "notes_on_the_results": {"notes": ["As cut, the slab has an electric field inside, from a polar cut or from charge that passes between its sides, and it wasn't relaxed. Another termination of this face needn't have one. Such a field tilts a slab's levels, and makes its energy depend on its thickness. So its figures are unreliable, and none is given as a value."], "on_the_method": {"known_error": "None applies, since it gives no value."}}, "run_times": {"this_property": ["The learned potential PET-OMat, first guess at the structure, which DFT may not use (10 atoms): 10 s on 4 vCPUs (AMD EPYC).", "The learned potential PET-OMat, screening and relaxations of candidate slabs, 4 runs (at most 128 atoms): from 37 s (1 face) to 3.7 min (14 faces) on 16 vCPUs (Intel Xeon), summing to 7.0 min.", "r²SCAN+rVV10 relaxation in a fixed cell, 4 runs (cell with vacuum): from 33 s (50 atoms, 3 k-points, 4 steps) to 88 s (80 atoms, 4 k-points, 4 steps) on 16 vCPUs (AMD EPYC), summing to 4.0 min.", "r²SCAN+rVV10 single point, 19 runs: from 15 s (20 atoms, 42 k-points) to 13 min (100 atoms, 28 k-points, cell with vacuum) on 16 vCPUs, summing to 46 min.", "r²SCAN+rVV10 single point, 4 runs (10 atoms): from 16 s to 27 s (both of those: 72 k-points) on 4 vCPUs (AMD EPYC), summing to 85 s.", "r²SCAN+rVV10 single point with band energies, 2 runs (80 atoms, cell with vacuum): 4.0 min (6 k-points, bands at 17 k-points) and 4.6 min (5 k-points, bands at 15 k-points) on 16 vCPUs.", "r²SCAN+rVV10 single point with band energies, 2 runs (10 atoms, bands at 1 k-point): 8 s (25 k-points) and 11 s (49 k-points) on 4 vCPUs (AMD EPYC).", "HSE06 single point (10 atoms, 49 k-points): 24 s on 16 vCPUs (AMD EPYC).", "HSE06 single point, 2 runs (50 atoms, cell with vacuum): 13 min (2 k-points) and 31 min (3 k-points) on 16 vCPUs (AMD EPYC).", "Together these used 30 vCPU-hours.", "These runs were for 6 cuts of its faces together."]}}